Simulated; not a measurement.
{"formula": "Sr4GeTe5", "space_group": "I4", "property": "lattice thermal conductivity", "of": {"temperature_K": 600}, "method": {"name": "the phonons' Boltzmann equation with three-phonon, four-phonon and isotope scattering, and wave-like tunnelling between branches, on forces from r²SCAN+rVV10", "program": "The DFT code, phono3py 4.13 and FourPhonon 1.3, with our own scripts for the force constants", "known_error": "In our tests near 300 K, some in PBEsol, crystals that were too anharmonic for this method or had imaginary modes came out at 0.3 to 4 times the measured value."}, "notes": ["The crystal is taken as perfectly ordered, and any mixing of its elements on one kind of site, as in a solid solution, would usually lower the conductivity, and greatly if their masses differ widely.", "An element's sites are numbered in the order in which the structure lists them.", "Wavevectors q are in the reciprocal axes of the conventional cell.", "The values leave out spin–orbit coupling.", "The remaining notes are on the crystal's structure and ground state.", "The gap in r²SCAN+rVV10 is typically 20 to 30% too narrow, by our tests.", "With spin–orbit coupling a gap in r²SCAN+rVV10 is usually too narrow, so it needn't be nearer the real one than the gap without."], "caution": "Some of these results are doubtful; see the notes after them.", "values": {"conductivity_W_per_m_K": null}, "structure": {"cell": {"a": 10.361, "c": 6.616}, "sites": [["Sr", "8c", 0.0971, 0.301, 0], ["Ge", "2a", 0, 0, 0.4568], ["Te", "2a", 0, 0, 0.0395], ["Te", "8c", 0.0957, 0.2864, 0.4991]], "relaxed_in": "r²SCAN+rVV10", "starting_structure": "a calculated one from the Alexandria database"}, "ground_state": {"method": "r²SCAN+rVV10", "program": "dft", "energy_above_hull_meV_per_atom": 57, "magnetic_order": "none"}, "notes_on_the_results": {"notes": ["The conductivity isn't settled, since in displacements as large as thermal motion's at 600 K the cubic forces are 30.3% of the harmonic ones, and we trust force constants of the lattice at rest only up to 30%. The fitted force constants give no imaginary phonon.", "Its phonons' widths are on average 33.3% of their frequencies, counting none as over 100%, where we trust this perturbation theory only up to 8%. Without four-phonon scattering, whose calculated rates are unsure once they are so high, the mean width would be 16.3%. The solution itself came to 0.42 W/(m K), as a mean over directions. That and the figures below may be far off, and count as no values. In our tests, crystals that were too anharmonic mostly came out at 0.4 to 0.9 times their measured conductivities, but CuI at 4 times. The force constants were fitted to the forces in 142 randomly displaced supercells, with Born charges found by perturbation theory with r²SCAN.", "By direction, the solution came to 0.41 W/(m K) in the plane of a and b, and 0.44 along c.", "The heat capacity is 1.16 MJ/(m³ K). In displacements as large as classical thermal motion's, the cubic forces are 30% of the harmonic ones. The strongest bonds set that figure, which says little of a loosely held atom. Over all the modes, most of which carry little heat, the phonons' widths are on average 33.3% of their frequencies, and would be 16.3% without four-phonon scattering. Four-phonon collisions make 42% of the scattering of those that carry the heat.", "Half of the heat is carried by phonons below 59 cm⁻¹, and nine tenths below 120, in a spectrum that reaches 175. Half is carried by free paths of over 1.0 nm, in modes that hold 2.4% of the heat capacity. Half is carried by phonons that are faster than 1.6 km/s, and half by those that live longer than 0.80 ps. These medians follow whichever modes still carry the heat, so more scattering can raise them.", "By frequency, in steps of 20 cm⁻¹ from zero, the shares of the heat are 29, 17, 5, 17, 11, 11 and 6%, with 4% above 140. By branch, counted from the lowest at each wavevector, the first 6 carry 25, 14, 8, 0, 1 and 2%, and the other 24 together 50%.", "These are the 8 modes with the largest shares of the heat on this mesh of 882 wavevectors, each with its number of equivalent wavevectors, its frequency, speed and lifetime, and their joint share: branch 1 at q = (1/7, 0, 0), ×4, 8 cm⁻¹, 1.6 km/s, 58 ps, 7.0%; branch 1 at q = (1/7, 0, 1/9), ×8, 13 cm⁻¹, 2.3 km/s, 7.1 ps, 3.4%; branch 1 at q = (1/7, 1/7, 0), ×4, 11 cm⁻¹, 1.6 km/s, 29 ps, 3.1%; branch 2 at q = (1/7, 0, 0), ×4, 10 cm⁻¹, 2.9 km/s, 7.3 ps, 2.7%; branch 3 at q = (1/7, 0, 1/9), ×8, 25 cm⁻¹, 3.3 km/s, 2.3 ps, 2.3%; branch 3 at q = (1/7, 0, 0), ×4, 19 cm⁻¹, 4.2 km/s, 2.7 ps, 2.1%; branch 2 at q = (1/7, 0, 1/9), ×8, 19 cm⁻¹, 2.9 km/s, 2.8 ps, 2.1%; branch 3 at q = (0, 0, 1/9), ×2, 22 cm⁻¹, 3.8 km/s, 4.9 ps, 2.1%. The modes nearest Γ also stand for the longer waves that the mesh misses, so their shares, and those of the lowest frequencies, depend on the mesh. The four-phonon rates are sampled at random, so the lifetime and share of a mode that is scattered mostly that way can be far off.", "It would be 74% higher without four-phonon scattering, the same with one isotope of each element, and the same by relaxation times, which treat every collision as resisting the flow. Tunnelling between modes gives 53% of it, or 0.22 W/(m K), which is left out of the shares of the heat above. Our own correction for the longest sound waves, which phono3py's mesh samples poorly, gives 6% of the conductivity. In grains of 100 nm, whose walls scatter every phonon, it is 0.40 W/(m K), or 95% as much. That includes 0.22 W/(m K) of tunnelling, which was calculated again with the walls' scattering added to the modes' widths. Of the heat in those grains, tunnelling aside, half is carried below 65 cm⁻¹ and nine tenths below 122, and the lowest three branches carry 40%. With tunnelling, the conductivity within such a grain is 0.39 W/(m K) along a, 0.39 along b and 0.42 along c. Tunnelling isn't calculated again for the mean values without four-phonon scattering and with one isotope of each element, but is held at 0.22 W/(m K).", "By the fitted force constants, the lowest optical mode at Γ is 40 cm⁻¹, moving the atoms mostly perpendicular to c, with 60% of its kinetic energy on Ge and 33% on Te (29% on Te2); and the lowest mode of the waves that double the cell, at q = (1/2, 1/2, 0), is 32 cm⁻¹, moving the atoms mostly along c, with 56% of its kinetic energy on Te (56% on Te2) and 40% on Sr. Under 40 cm⁻¹ the fit can be off by tens of cm⁻¹, and can hide a weak instability. A mode can be low because its atoms are heavy, so these shares needn't show which atom is held most loosely.", "At 600 K its phonons are strongly damped. Heat then also shifts their frequencies, which is left out, and can change the value by a third or more.", "A separate calculation of its harmonic spectrum, by frozen waves, found no imaginary mode at its own wavevectors."]}, "run_times": {"this_property": ["Drawing of randomly displaced supercells: 1 s on 4 vCPUs (Intel Xeon).", "r²SCAN+rVV10 single point, 14 runs (30 atoms, 4 k-points): 18 to 24 s each on 4 vCPUs (Intel Xeon), summing to 5.1 min.", "r²SCAN+rVV10 single point, 132 runs: from 7 s (30 atoms, 6 k-points) to 34 s (50 atoms, 12 k-points) on 16 vCPUs (AMD EPYC), summing to 30 min.", "r²SCAN DFPT permittivity and Born charges with their ground state (10 atoms, 45 k-points, 6×6×6 k-mesh for the density and further k-points of its own for the field's response): 51 s on 16 vCPUs (AMD EPYC).", "phono3py and FourPhonon, phonon Boltzmann transport with three-phonon scattering and randomly sampled four-phonon processes, after a fit of force constants to given forces (10 atoms, 882 three-phonon q-points): 4.0 min on 16 vCPUs (AMD EPYC).", "Together these used 9.5 vCPU-hours."]}}